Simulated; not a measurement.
{"formula": "Ag2MgSiTe4", "space_group": "I-42m", "property": "barrier to an ion's migration", "of": {"ion": "Ag", "charge": 1, "mechanism": "vacancy", "path": "the easiest"}, "method": {"name": "HSE06 in a supercell, on paths from nudged elastic bands in the learned potential PET-MAD", "program": "The DFT code, with UPET 0.3.1 and ASE 3.30 for the paths", "known_error": "In our tests on 21 barriers of charged defects in insulators, nearly all of them vacancies, HSE06 missed the measured one by 0.16 eV on average and was too low in 17, where r²SCAN missed by 0.13 eV."}, "notes": ["The barrier is the least energy, above the lowest form of one isolated vacancy, at which the hops that were found join into an endless path. The energy to make the vacancy, its binding to other defects, and zero-point motion are left out.", "The supercell has 64 atoms and repeats every 12.5 Å, with the crystal's lattice held. The vacancy is made by removing Ag⁺, against a uniform background charge, so no polaron goes with it. The lattice is r²SCAN+rVV10's, and HSE06's own could give another barrier. Nothing is added to HSE06 for the dispersion forces that the ground state's method has. The potential has no notion of charge, so its own energies may be those of another charge.", "The potential's own figures and the size corrections come from structures that the learned potential PET-MAD relaxed and DFT didn't. The potential was trained on r²SCAN, and has no notion of charge.", "Each energy has its own size correction, for the strain between the defect and its periodic copies, which the potential finds in a cell of 320 atoms.", "HSE06 samples the supercell's whole zone with a mesh of 4 k-points.", "The search follows a limited number of forms and hops, and can miss a lower path.", "Fixed settings of the search for hops, unless a run says otherwise: BFGS relaxes the defect's forms to 0.015 eV/Å or for 150 steps, whichever comes first. Each hop is first relaxed halfway along, in up to 5 of the roomiest ways past the atoms in between. Only hops that may bear on a barrier, and a few more, get a band, by one of those ways. Another way gets one only if its middle lies below that band's top, so a lower way can be missed. A band starts with 5 to 9 images between its ends, and has springs of 1 eV/Å² and the improved tangent. FIRE moves it to 0.3 eV/Å or for 25 steps, and then, with its top image climbing and looser limits for the others, to 0.04 eV/Å or for 80 steps. A band that passes a resting place is split there. A top image that hasn't settled is then moved on its own, by BFGS. A hop is given up if its ends relax to other places, if over 0.12 eV/Å is left on its top image, or if an atom jumps over 2.2 Å between images. In a larger cell BFGS relaxes each form and saddle to 0.01 eV/Å or for 110 steps, with a saddle kept from moving along its unstable mode, or along its band if none is found. It counts as lost there if its fastest atom's distance to one of its 4 nearest neighbours changes by over 0.3 Å. Any band still running 120 minutes into the search is stopped, and so is any relaxation at 180 minutes.", "Fixed settings of the denser bands in PET-MAD: up to 12 hops that still have no saddle, and may decide the easiest path or the barrier that was asked for, get such bands from two starts, and keep the lower. Those have 7 to 35 images between their ends, whatever number the run has set, and springs of 5 eV/Å². FIRE moves them whole for up to 250 steps, and only then do their top images climb, by BFGS. They are given up 220 minutes into the search, and in this potential the search's other two limits on time are 180 minutes longer than usual.", "Fixed settings of DFT's correction of a hop: it takes up to 10 quasi-Newton steps, which start from the potential's force constants and move no atom over 0.2 Å. They end once the next is predicted to change the energy by under 0.02 eV, or 0.06 after the last that is allowed, and that change is added. A saddle whose first forces reach 0.15 eV/Å (rms) is also tested by a step off it, if any step is left. HSE06 takes its own such steps after the semilocal functional's, from that one's geometry and force constants wherever it has settled the cell.", "The values leave out spin–orbit coupling.", "The remaining notes are on the crystal's structure and ground state.", "r²SCAN+rVV10 puts Cu's and Ag's filled d levels too high, so such a compound's gap is typically 0.6 to 1.1 eV too narrow, and can close.", "With spin–orbit coupling a gap in r²SCAN+rVV10 is usually too narrow, so it needn't be nearer the real one than the gap without."], "values": {"barrier_eV": 0.68, "path_crosses_the_crystal": "in the ab plane", "hops_calculated_in_DFT": [{"between": "two Ag sites", "length_Å": 4.43, "direction": "along ⟨110⟩", "saddle_above_the_lowest_form_eV": 0.68}, {"between": "two Ag sites", "length_Å": 6.27, "direction": "along c", "saddle_above_the_lowest_form_eV": 0.77}], "neighbours_of_the_moving_ion": {"at_the_limiting_saddle": "3 Te at 2.72 to 2.93 Å and 1 Mg at 3.09 Å", "nearest_other_atom_there": "Si at 3.20 Å", "nearest_Te_there_had_they_not_moved": "2.59 to 3.08 Å", "nearest_Te_when_it_is_on_its_lattice_site": "4 at 2.76 Å"}, "size_correction_in_the_barrier_eV": -0.03, "by_the_learned_potential_alone": {"barrier_eV": 0.68, "energies_along_the_limiting_hop_without_size_correction_eV": [0.0, 0.11, 0.31, 0.53, 0.66, 0.71, 0.67, 0.54, 0.31, 0.12, 0.0], "limiting_hop_bows_by_Å": 1.0}}, "structure": {"cell": {"a": 6.27, "c": 12.535}, "sites": [["Ag", "4d", 0, 0.5, 0.25], ["Mg", "2a", 0, 0, 0], ["Si", "2b", 0, 0, 0.5], ["Te", "8i", 0.2297, 0.2297, 0.3799]], "relaxed_in": "r²SCAN+rVV10", "starting_structure": "a calculated one, made by putting other elements into a structure from the Materials Project or the Crystallography Open Database and relaxing it with the learned potential PET-OMat"}, "ground_state": {"method": "r²SCAN+rVV10", "program": "dft", "energy_above_hull_meV_per_atom": 30, "magnetic_order": "none"}, "notes_on_the_results": {"notes": ["For comparison, r²SCAN+rVV10 by the DFT code puts the limiting saddle 0.63 eV above the same form of the vacancy, with the same correction for the cell's size, where HSE06 has 0.68. r²SCAN+rVV10's forces were already small for the vacancy, which it left as the potential had relaxed it.", "On the vacancy as the potential had relaxed it, HSE06 found forces of 0.14 eV/Å (rms), and took 1 step, which moved atoms by up to 0.04 Å. On the saddle as r²SCAN+rVV10 had relaxed it, HSE06 found forces of 0.12 eV/Å (rms), and took 1 step, which moved atoms by up to 0.03 Å.", "Of 6 candidate hops, the potential has a finished band for each. With no correction for the cell's size, it has the limiting hop's top at 0.71 eV. The lowest hops that this calculation left to the potential are one of 8.87 Å along ⟨201⟩, with its top at 0.99 eV by a path that bows 3.0 Å; one of 7.68 Å along ⟨111⟩, at 1.09 eV by a path that bows 3.0 Å; one of 6.27 Å along a, at 1.09 eV.", "HSE06's barrier was sought only for the easiest path. In the semilocal functional, the easiest path takes 0.63 eV, and joining hops into one network in all three directions takes 0.70 eV, by a calculation that rests partly on structures which only the potential relaxed. As the potential relaxes it, the path of the 0.70 eV hop bows 3.0 Å, so there may be other ways between its ends, which weren't followed.", "In the supercell the potential has 0.71 eV for the saddle that limits its own easiest path, and on the same structures, with no atom moved, a second potential, PET-OMat, has 0.62 eV."]}, "run_times": {"this_property": ["HSE06 single point (8 atoms, 32 k-points): 12 s on 16 vCPUs (AMD EPYC).", "HSE06 single point, 6 runs (63 atoms, 4 k-points, charged cell): 84 s to 2.0 min each on 32 vCPUs (AMD EPYC), summing to 11 min.", "r²SCAN+rVV10 single point (8 atoms, 32 k-points): 9 s on 4 vCPUs (AMD EPYC).", "r²SCAN+rVV10 single point, 5 runs (63 atoms, 4 k-points, charged cell): 18 to 24 s each on 16 vCPUs (AMD EPYC), summing to 1.8 min.", "The learned potential PET-MAD, relaxations and nudged elastic bands for a vacancy's hops, then single points of the smaller cell in PET-OMat (63 atoms, at least 6 paths, minima and saddles relaxed again with 319 atoms): 34 min on 16 vCPUs (AMD EPYC).", "The learned potential PET-MAD, finite-difference Hessian to precondition DFT's steps, 3 runs (63 atoms): 33 to 35 s each on 4 vCPUs (Intel Xeon), summing to 1.7 min.", "Together these used 15 vCPU-hours."]}}